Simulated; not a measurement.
{"subject": "2H-WS₂ with Se on 1% of the S sites (3.7×10²⁰ cm⁻³)", "series": ["Dopants on 1% of the S sites of 2H-WS₂ (3.7×10²⁰ cm⁻³)", "Se on S in 2H-WS₂"], "host": {"name": "2H-WS₂", "space_group": "P6_3/mmc", "conventional_vectors_ang": {"a": [3.17, 0.0, 0.0], "b": [-1.585, 2.746, 0.0], "c": [0.0, 0.0, 12.494]}, "about": "Its lattice was relaxed beforehand in our DFT code, with r²SCAN+rVV10. It's the bulk layered crystal, and not a monolayer. Where the cell has several layers, only one holds a dopant.", "conduction_edge_at": "0.53 of the way from Γ to K", "valence_edge_at": "Γ"}, "cell": {"about": "One neutral dopant in a periodic cell with the undoped lattice, so the dopants form an ordered array, all of them substitutional, with no pairs, clusters or compensating defects. It doesn't show whether so much can be dissolved, or how much of it would be active in a real sample. In particular, one neutral dopant can't form a negative DX centre by taking another's electron.", "formula": "W50S99Se", "nearest_dopants_apart_ang": 12.5, "vectors_ang": [[0.0, 0.0, 12.494], [7.926, 13.729, 0.0], [-7.926, 13.729, 0.0]]}, "structure": {"method": "r²SCAN+rVV10 in VASP 6.6.1 (our patched build), on a k-mesh of 3×3×3, through Γ, with our own optimiser. PBEsol first relaxed 6 starts with no symmetry in a cell of 72 atoms: the dopant on its site, with its neighbours moved out or in, with a bond broken in either of two ways, and shaken. r²SCAN+rVV10 then relaxed the lowest few there, each with the symmetry that it nearly had, and the best once more with no symmetry and a bond stretched. The lowest, and up to three others that might be lower at this concentration, were then relaxed in this cell. A form with less symmetry is taken only if it's lower by about 0.03 eV. In r²SCAN+rVV10, a dopant whose valence differs from the replaced atom's began with a moment, and unless one is given lost it, or was lower without it. A hybrid's own relaxation, which wasn't run, might trap a carrier that this leaves free.", "site": "S site, beside 3 W", "point_group": "3m", "keeps_the_site's_symmetry": true, "dopant's_move_ang": 0.16, "bonds_ang": ["W 2.527", "W 2.527", "W 2.527"], "the_replaced_atom's_bonds_ang": ["W 2.409", "W 2.409", "W 2.409"], "atoms_near_the_dopant_ang": ["Se 0.000 0.000 0.000", "W 0.000 1.850 1.722", "W 1.602 -0.925 1.722", "W -1.602 -0.925 1.722", "S -1.593 2.758 0.162", "S 1.592 -2.758 0.162", "S 1.593 2.758 0.162", "S 3.185 0.000 0.162", "S -1.592 -2.758 0.162", "S -3.185 0.000 0.162", "S 0.000 0.000 3.261", "S 0.000 1.833 -2.962", "S 1.588 -0.917 -2.962", "S -1.588 -0.917 -2.962", "W 3.173 1.832 1.728", "W -3.173 1.832 1.728", "W 0.000 -3.663 1.728"]}, "lattice_strain": {"method": "r²SCAN+rVV10 in VASP 6.6.1 (our patched build): the doped cell's stress, less the undoped cell's and corrected for the plane waves' cutoff and the forces left on its atoms, over the host's stiffness. This is the strain that would free the cell, to first order, averaged over the dopant's orientations. It includes the free carriers' own effect. The bands below are at the undoped lattice, and the gap's further change is the undoped host's under this strain, in r²SCAN+rVV10.", "known_error": "Against measured lattices, for 17 dopants in Si, Ge, diamond, GaAs, GaSb and two oxides, the median error in the strain over the dopants' density was 0.25 Å³, or 9%, with every sign right, which passed our check. In those oxides, Nb's in SrTiO₃ was 1% too large, and Sn's in In₂O₃ 37% too small. It has no layered host.", "mean_linear_strain_percent": 0.055, "by_axis_percent": {"across c": 0.037, "along c": 0.09}, "linear_strain_over_the_dopants'_density_ang3": 1.48, "gap's_further_change_eV": 0.004}, "bands": {"method": "Each method is a self-consistent run in VASP 6.6.1 (our patched build) on the structure above, with a Gaussian smearing of 0.08 eV and no spin–orbit coupling. Our own script unfolds its orbitals by projecting them on the host's Bloch states. A doped cell's band edge is where most of the weight of the host's edge state has gone, so the dopant's own states may lie in the gap beyond it. Where the dopant splits degenerate states, an edge or valley is the mean of those that fold onto one k-point of the cell. Changes are from the same cell with no dopant, and an edge's own shift is against the mean potential at the cores of the host's atoms beyond the dopant's neighbours. A share on an atom is that of the weight within all the atoms' spheres. Carriers count as free where over half of their orbital (or 35%, if that gives a whole number of them) lies on the host's few states nearest the edge, or nearly all on its nearest dozen, and the edge itself holds some. Two filled orbitals that share one such state evenly count as one. The plane waves reach 330 eV, with the PAW files S_GW, Se_GW and W_sv.", "known_error": "For 11 isovalent dopants in tetrahedral hosts and In₂O₃, HSE06's change of gap, with the lattice free, always had the measured sign, and a median error of 0.02 eV, or 18% (15 to 34% in the meta-GGAs). It missed our check on the differences between one host's dopants. In our tests on F in ZnO and Al in Si, a cutoff of 620 eV with finer grids moved the meta-GGAs' change of gap, Fermi level and mass by at most 1%. For Al in 54 atoms of Si, a finer k-mesh moved HSE06's by 3%, 1% and under 1%. The array's shape matters. For 147 dopants in two shapes of cell, scaled to one concentration, r²SCAN's change of gap differed by a median of 0.012 eV (28% of it), and for one in ten by over 0.04 eV, or more than its own size.", "r²SCAN, a meta-GGA": {"k_mesh": "3×3×3, through Γ", "spin": "It was run without spin.", "outcome": "It gives no free carriers.", "undoped_gap_eV": 1.149, "gap_change_eV": -0.004, "conduction_edge": {"shift_eV": -0.005, "weight_kept_percent": 100, "on_the_dopant_percent": 0.4}, "valence_edge": {"shift_eV": -0.001, "weight_kept_percent": 100, "on_the_dopant_percent": 0.2}, "gap_between_the_cell's_filled_and_empty_bands_at_the_k_points_run_eV": 1.146, "next_valleys": [{"band": "conduction", "at": "0.25 of the way from K to H", "from_the_edge_when_undoped_eV": 0.169, "change_eV": 0.009}], "conduction_band_at_the_level_that_one_electron_for_each_dopant_would_reach": {"slope_over_the_undoped_band's": 1.01, "with_only_the_seven_nearest_put_down_to_the_array": 1.01, "with_the_array's_own_slowing": 1.01, "weight_kept_percent": 100, "on_the_dopant_percent": 0.4, "on_the_replaced_atom_when_undoped_percent": 0.3}}, "TASK, a meta-GGA made for band gaps": {"k_mesh": "3×3×3, through Γ", "spin": "It was run without spin.", "outcome": "It gives no free carriers.", "undoped_gap_eV": 1.374, "gap_change_eV": -0.004, "conduction_edge": {"shift_eV": -0.005, "weight_kept_percent": 100, "on_the_dopant_percent": 0.4}, "valence_edge": {"shift_eV": -0.001, "weight_kept_percent": 100, "on_the_dopant_percent": 0.2}, "gap_between_the_cell's_filled_and_empty_bands_at_the_k_points_run_eV": 1.37, "next_valleys": [{"band": "conduction", "at": "0.25 of the way from K to H", "from_the_edge_when_undoped_eV": 0.022, "change_eV": 0.01}], "conduction_band_at_the_level_that_one_electron_for_each_dopant_would_reach": {"slope_over_the_undoped_band's": 1.01, "with_only_the_seven_nearest_put_down_to_the_array": 1.01, "with_the_array's_own_slowing": 1.01, "weight_kept_percent": 100, "on_the_dopant_percent": 0.4, "on_the_replaced_atom_when_undoped_percent": 0.3}}, "LAK, a meta-GGA made for gaps and bonding": {"k_mesh": "3×3×3, through Γ", "spin": "It was run without spin.", "outcome": "It gives no free carriers.", "undoped_gap_eV": 1.193, "gap_change_eV": -0.003, "conduction_edge": {"shift_eV": -0.004, "weight_kept_percent": 100, "on_the_dopant_percent": 0.4}, "valence_edge": {"shift_eV": -0.001, "weight_kept_percent": 100, "on_the_dopant_percent": 0.2}, "gap_between_the_cell's_filled_and_empty_bands_at_the_k_points_run_eV": 1.189, "next_valleys": [{"band": "conduction", "at": "0.25 of the way from K to H", "from_the_edge_when_undoped_eV": 0.163, "change_eV": 0.009}], "conduction_band_at_the_level_that_one_electron_for_each_dopant_would_reach": {"slope_over_the_undoped_band's": 1.01, "with_only_the_seven_nearest_put_down_to_the_array": 1.01, "with_the_array's_own_slowing": 1.01, "weight_kept_percent": 100, "on_the_dopant_percent": 0.4, "on_the_replaced_atom_when_undoped_percent": 0.3}}, "no_result": {"HSE06": "It wasn't run in this cell."}, "agreement": "The methods agree on the number of free carriers. At the undoped lattice the gap changes by no more than 0.01 eV in r²SCAN, TASK and LAK."}, "run_times": ["PBEsol relaxation of a doped cell in VASP, 6 runs (72 atoms): 306 to 1,197 s each on 8 vCPUs (AMD EPYC, Intel Xeon).", "r²SCAN+rVV10 relaxation of a doped cell in VASP, 3 runs (72 to 150 atoms): 944 to 3,252 s each on 32 vCPUs (AMD EPYC, Intel Xeon).", "r²SCAN bands of the doped cell in VASP (150 atoms): 2,470 s on 32 vCPUs (Intel Xeon).", "r²SCAN bands of the undoped cell in VASP (150 atoms): 1,731 s on 32 vCPUs (Intel Xeon).", "TASK bands of the doped cell in VASP (150 atoms): 2,385 s on 32 vCPUs (AMD EPYC).", "TASK bands of the undoped cell in VASP (150 atoms): 4,537 s on 32 vCPUs (AMD EPYC).", "LAK bands of the doped cell in VASP (150 atoms): 1,871 s on 32 vCPUs (AMD EPYC).", "LAK bands of the undoped cell in VASP (150 atoms): 2,653 s on 32 vCPUs (AMD EPYC).", "r²SCAN+rVV10 stress of the doped cell in VASP (150 atoms): 3,438 s on 32 vCPUs (AMD EPYC).", "r²SCAN+rVV10 stress of the undoped cell in VASP (150 atoms): 2,596 s on 32 vCPUs (AMD EPYC)."]}